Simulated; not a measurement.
{"formula": "NdRh4B4", "space_group": "P4_2/nmc", "property": "orbital make-up of the electronic states", "method": {"name": "r²SCAN, with Löwdin's projections of the states", "program": "our DFT code", "known_error": "In our tests on 61 crystals, our DFT code and VASP agreed within 0.05 eV on a centre and 1 point on a share nine times in ten, but another choice of orbitals often changes a share by 10 to 60% of itself, and typically moves a centre by 0.1 eV, or by 0.3 for an early metal's d and 0.7 for a metal's p."}, "notes": ["Our DFT code projects the states on free atoms' orbitals, made orthogonal by Löwdin's method, and our own script averages over energy, so counts and shares are approximate.", "A shell's centre is the mean energy of the middle 80% of its filled states, over all its element's atoms, and its marks are the means around their 10% and 90% points. Its count includes its share of the bonds, so a formally empty shell has one too.", "Energies are from the Fermi level, and states are counted down to −12 eV, or −17 for Nd 5d and B 2p. A shell may have gaps between its marks, so its centre is a mean and needn't be a level. Weight in a distant band can pull a mark far out, and the centre too.", "Densities of states are of both spins, and are converged to about 5%, except beside narrow peaks and in dips. Those at the Fermi level are averaged over about 0.1 eV, so beside a steep edge they take in its tail.", "The rest of the states lies in shells that aren't named, such as most elements' outer s, or in no orbital, as between the atoms. Most metals' empty p shells aren't projected on, so their neighbours' counts and shares take in part of that weight.", "The d shell of Nd is wide enough to take in part of the neighbours' states, so its weight in the filled states and at the Fermi level can be too high.", "The remaining notes are on the crystal's structure and ground state.", "A real form can lie above another if it is made at high pressure or temperature. DFT can also misrank two forms, as r²SCAN puts rutile above anatase, and hcp Co above bcc.", "Nd is calculated as trivalent, with its 4f electrons held in the core, so their moment and levels are left out. Its PAW file is pslibrary's, regenerated with an added f projector that was set by agreement with VASP."], "caution": "The crystal's structure or ground state is in some doubt; see the notes after the results.", "values": {"filled_shells": {"Nd 5d": {"electrons_per_atom": 2.1, "centre_eV": -3.54, "lower_mark_eV": -8.5, "upper_mark_eV": -0.6}, "Rh 4d": {"electrons_per_atom": 8.1, "centre_eV": -3.46, "lower_mark_eV": -6.3, "upper_mark_eV": -1.3}, "B 2p": {"electrons_per_atom": 2.4, "centre_eV": -4.56, "lower_mark_eV": -7.7, "upper_mark_eV": -1.2}}, "states_at_the_fermi_level_per_eV_per_atom": 0.52, "mean_states_per_eV_per_atom_in_ranges_from_the_fermi_level": {"−1.5 to 0 eV": 0.44, "−0.3 to 0 eV": 0.49, "0 to 0.3 eV": 0.39, "0 to 1.5 eV": 0.41}, "shares_at_the_fermi_level_percent": {"Rh 4d": 52, "B 2p": 27, "Nd 5d": 12, "the rest": 9}, "states_at_the_fermi_level_per_eV_per_atom_of_its_element": {"Nd 5d": 0.57, "Rh 4d": 0.61, "B 2p": 0.31}}, "structure": {"origin_choice": 2, "cell": {"a": 5.343, "c": 7.502}, "sites": [["Nd", "2a", 0.75, 0.25, 0.75], ["Rh", "8g", 0.25, 0.5019, 0.6071], ["B", "8g", 0.25, 0.0806, 0.9029]], "relaxed_in": "r²SCAN", "starting_structure": "a calculated one from the Materials Project"}, "ground_state": {"method": "r²SCAN", "program": "our DFT code", "energy_above_hull_meV_per_atom": 49, "magnetic_order_without_4f_moments": "none"}, "notes_on_the_results": {"notes": ["Within 1.5 eV of the Fermi level the density of states, per eV and atom and averaged over about 0.1 eV, is highest (1.04) at the lower end of that range. Within 1.5 eV of the Fermi level it is lowest (0.16) at −0.85 eV.", "The remaining notes are on the crystal's structure and ground state.", "Another structure of this formula, one built by analogy with a form of NdIr₄B₄, in space group P4_2/n, lies 49 meV per atom below the crystal."]}, "run_times": {"this_property": ["Our DFT code, r²SCAN single point with density of states (18 atoms, 245 k-points, 1,296-point k-mesh for the density of states): 27 s on 16 vCPUs (AMD EPYC)."]}}